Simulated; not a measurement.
{"formula": "C14H18F4I2N2S2", "space_group": "P-1", "property": "orbital make-up of the electronic states", "method": {"name": "r²SCAN+rVV10, with Löwdin's projections of the states", "program": "our DFT code", "known_error": "In our tests on 61 crystals, our DFT code and VASP agreed within 0.05 eV on a centre and 1 point on a share nine times in ten, but another choice of orbitals often changes a share by 10 to 60% of itself, and typically moves a centre by 0.1 eV, or by 0.3 for an early metal's d and 0.7 for a metal's p."}, "notes": ["Our DFT code projects the states on free atoms' orbitals, made orthogonal by Löwdin's method, and our own script averages over energy, so counts and shares are approximate.", "A shell's centre is the mean energy of the middle 80% of its filled states, over all its element's atoms, and its marks are the means around their 10% and 90% points. Its count includes its share of the bonds, so a formally empty shell has one too.", "Energies are from the valence-band top, and states are counted down to −12 eV. A shell may have gaps between its marks, so its centre is a mean and needn't be a level. Weight in a distant band can pull a mark far out, and the centre too.", "The shares of the highest filled and the lowest empty state are means over any states that are degenerate with them. Those within 0.3 eV can differ, since a flatter band nearby can outweigh that state.", "The rest of the states lies in shells that aren't named, such as most elements' outer s, or in no orbital, as between the atoms.", "These states are calculated without spin–orbit coupling, which would split I 5p.", "The remaining notes are on the crystal's structure and ground state.", "In a crystal of molecules, the gap in r²SCAN+rVV10 was typically 35 to 45% narrower than by G₀W₀ in our tests."], "caution": "Some of these results are doubtful; see the notes after them.", "values": {"filled_shells": {"C 2p": {"electrons_per_atom": 2.8, "centre_eV": -5.73, "lower_mark_eV": -10.1, "upper_mark_eV": -2.0}, "H 1s": {"electrons_per_atom": 0.7, "centre_eV": -5.91, "lower_mark_eV": -10.7, "upper_mark_eV": -2.3}, "N 2p": {"electrons_per_atom": 3.8, "centre_eV": -4.83, "lower_mark_eV": -9.8, "upper_mark_eV": -0.8}, "S 3p": {"electrons_per_atom": 4.1, "centre_eV": -2.25, "lower_mark_eV": -6.3, "upper_mark_eV": -0.1}, "I 5p": {"electrons_per_atom": 4.8, "centre_eV": -2.13, "lower_mark_eV": -5.0, "upper_mark_eV": -1.0}, "F 2p": {"electrons_per_atom": 5.2, "centre_eV": -6.79, "lower_mark_eV": -9.9, "upper_mark_eV": -4.0}}, "shares_within_0.3_eV_of_the_valence_band_top_percent": {"S 3p": 77, "C 2p": 8, "H 1s": 7, "N 2p": 4, "I 5p": 1, "the rest": 3}, "shares_within_0.3_eV_of_the_conduction_band_bottom_percent": {"C 2p": 45, "I 5p": 24, "F 2p": 6, "N 2p": 3, "H 1s": 1, "the rest": 21}, "shares_of_the_highest_filled_state_percent": {"S 3p": 80, "C 2p": 7, "H 1s": 6, "N 2p": 4, "I 5p": 1, "the rest": 2}, "shares_of_the_lowest_empty_state_percent": {"I 5p": 29, "C 2p": 23, "F 2p": 9, "H 1s": 3, "N 2p": 3, "S 3p": 1, "the rest": 33}}, "structure": {"cell": {"a": 5.131, "b": 6.005, "c": 15.119, "alpha": 100.48, "beta": 95.95, "gamma": 99.8}, "sites": [["C", "2i", 0.0199, 0.0087, 0.3495], ["C", "2i", 0.249, 0.9768, 0.2957], ["C", "2i", 0.2605, 0.4613, 0.3922], ["C", "2i", 0.314, 0.578, 0.943], ["C", "2i", 0.4067, 0.6966, 0.0311], ["C", "2i", 0.4118, 0.3803, 0.9131], ["C", "2i", 0.4647, 0.3856, 0.3334], ["H", "2i", 0.0534, 0.1469, 0.626], ["H", "2i", 0.0979, 0.5078, 0.3511], ["H", "2i", 0.1445, 0.9522, 0.6933], ["H", "2i", 0.1811, 0.8341, 0.2374], ["H", "2i", 0.3525, 0.6108, 0.4454], ["H", "2i", 0.3681, 0.6513, 0.6233], ["H", "2i", 0.4107, 0.933, 0.3392], ["H", "2i", 0.4771, 0.1517, 0.2182], ["H", "2i", 0.4569, 0.4739, 0.6994], ["N", "2i", 0.3429, 0.1848, 0.2614], ["S", "2i", 0.1196, 0.238, 0.4494], ["I", "2i", 0.037, 0.6939, 0.8563], ["F", "2i", 0.3171, 0.887, 0.0653], ["F", "2i", 0.3383, 0.2614, 0.8273]], "relaxed_in": "r²SCAN+rVV10", "starting_structure": "a measured one from the Crystallography Open Database"}, "ground_state": {"method": "r²SCAN+rVV10", "program": "our DFT code", "energy_above_hull_meV_per_atom": 273, "magnetic_order": "none"}, "notes_on_the_results": {"notes": ["What a shell has below the lowest energy that is counted, as in the 2s bands of N, O and F, is left out, so its count can be short. That limit may run through a band here, so the marks and centres of C 2p and H 1s may depend on it.", "The remaining notes are on the crystal's structure and ground state.", "Its volume ends 5% smaller than in the measured structure from which it began. The calculation leaves out thermal and zero-point expansion."]}, "run_times": {"this_property": ["Our DFT code, r²SCAN+rVV10 single point with density of states (42 atoms, 75 k-points, 440-point k-mesh for the density of states): 91 s on 16 vCPUs (AMD EPYC)."]}}